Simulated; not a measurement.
{"what": "Modifying a surface, as before an etch: added HF, on fluorinated bixbyite In₂O₃(111), with 3.4 bridging F per nm²", "coverage": "4 HF molecules in the cell, which is 2.3 per nm², or 4 for each (1×1) cell of the unreconstructed face", "series": "The coverage changes, through 1, 2, 4, 6 and 8 in the cell.", "method": "Plane-wave PAW DFT in our DFT code, with a smooth cutoff centred on 570 eV, a Γ-centred 2×2 mesh, a dipole correction, and Gaussian smearing of 0.02 eV, extrapolated to zero. Slabs and gases were relaxed in r²SCAN+rVV10. RPBE, rev-vdW-DF2 and HSE06 are single points on the r²SCAN+rVV10 structures and lattice, and of those only rev-vdW-DF2 has dispersion. The cell keeps the untreated lattice, so a modified layer can be strained. Energies have no zero-point, thermal or spin–orbit terms, and none is a barrier. Each slab's energy had a search for lower electronic states, spin-polarised ones included (a lighter one in HSE06). Each gas is the lowest of a few shapes, in each functional's own lowest spin, which needn't be the measured ground state.", "starting_surface": "In₄₈F₁₂O₆₆, over 177.7 Å². The slab was cut from the bulk crystal, with 3 trilayers, of which the lowest is held. Some of the top layer's O were each exchanged for two F, at places that were sought with the learned potential PET-MAD and ranked in r²SCAN+rVV10. Its back has the same ending, which is held too.", "search": "Basin hopping with short anneals, on the learned potentials PET-MAD-XS and PET-MAD-S (1.6), which have no spin, tried 6,046 structures, with the added atoms on the surface, in its bonds and beneath it. From the lowest, 200 more were tried on another learned potential. The surface's own atoms could move, but none was added or lost. A structure didn't count if a molecule had come off (but for a hydride that hydrogen bonds hold), if two like added atoms had bonded, if one lay among the held atoms, or if it stood over 6 Å above the starting top. DFT calculated 20 of them and relaxed 15, with PET-MAD-S choosing the optimiser's steps. The lowest in this cell needn't be the real surface's form, nor one that it can reach.", "known_errors": "This surface's values haven't been checked against measurements. On elemental metals, r²SCAN+rVV10 overbound 14 measured adatoms by a mean 12% of their bonds (0.41 eV), and RPBE erred by 5%. Against nine measured enthalpies of reactions among main-group gases, the bare electronic energies were off by a mean 2% (0.16 eV) in r²SCAN+rVV10, 8% in RPBE, 5% in rev-vdW-DF2 and 2% in HSE06. Against four of tungsten's fluorides, which also lack spin–orbit coupling, r²SCAN+rVV10 overbound by a mean 7% (0.9 eV). Removal energies haven't been checked against measurements, and aren't etch rates. They can jump by several eV between coverages, with how well the hole heals. Of about 1,600 whose remaining atoms another calculation also reached, a fifth were over 10% lower with the rest in its lowest known form. RPBE's removal energies can be far below the others'. In one test each on Si, TiN and HfO₂, relaxing the slabs in RPBE at its own volume raised them by 1, 5 and 19% (up to 0.65 eV), which closed under a fifth of that difference. A second search, twice as hard and from another seed, ended over 0.05 eV a cell above or below the first in 3 of 78 plain overlayers, and in 33 of 76 rebuilt layers. Those 33 differed by a median 3% of the mean reaction energy (0.04 eV), and four by over 10%. On the same structures and one k-point, VASP differed from our DFT code by a mean 0.7% in both 173 reaction energies (0.01 eV) and 100 removal energies (0.03 eV). Lower structures can still have been missed. A rebuilt layer's shift of levels depends on the structure that its search ended in, which all the methods share. In 76 such layers a second search moved it by a mean 22% (0.24 eV) in r²SCAN+rVV10, and by up to 2 eV, with a change of sign. It moved 78 plain overlayers' shifts by a mean 4%, and seven of those by 0.05 to 0.5 eV.", "lowest_structure_in_r²SCAN+rVV10": "Back bonds broken in the cell: 4 (1 of them to the starting surface's bridging OH, NHₓ or F). Added atoms that lie beneath a neighbour, other than H on N, O or a halogen: 0. Still whole: 0 of the 4 HF. New bonds among the surface's own atoms: 1 In–F.", "reaction_energies_eV (negative is downhill)": [{"reaction": "HF(g) → HF(surface, split or whole)", "mean_from_the_starting_surface": {"r²SCAN+rVV10": -1.42, "RPBE": -0.59, "rev-vdW-DF2": -1.07, "HSE06": -1.08}, "methods_on_its_sign": "they agree", "mean_from_2_to_4_in_the_cell": {"r²SCAN+rVV10": -1.52, "RPBE": -0.63, "rev-vdW-DF2": -1.15, "HSE06": -1.17}}], "taking_off_an_atom": {"about": "The energy to take one atom of the surface into the gas, alone or with ligands from within 5 Å. PET-MAD-S ranked up to 12 unlike atoms that have enough within that reach, mostly with only their own and the nearest others, and DFT relaxed what the easiest of those left behind. That had no further search, so each value is an upper bound on its reaction's energy in this cell. A lone atom was taken from a modified site. Bonds and moves are net changes, since a like atom can drop into the hole. Only these products were tried.", "from_this_surface": [{"leaves_as": "InF₃(g)", "its_unpaired_electrons_in_r²SCAN+rVV10": 0, "energy_eV": {"r²SCAN+rVV10": 5.16, "RPBE": 2.06, "rev-vdW-DF2": 4.0, "HSE06": 3.71}, "methods_on_the_sign": "they agree", "bonds_cut": {"In–O": 3, "In–F": 4}, "its_ligands": "It had 3 of its 3 ligands already.", "atoms_tried": 12, "largest_move_of_the_rest_Å": 2.06}, {"leaves_as": "H₂O(g)", "its_unpaired_electrons_in_r²SCAN+rVV10": 0, "energy_eV": {"r²SCAN+rVV10": 1.38, "RPBE": 0.62, "rev-vdW-DF2": 1.13, "HSE06": 1.11}, "methods_on_the_sign": "they agree", "bonds_cut": {"In–O": 3, "O–H": 1}, "net_bonds_gained_by_the_rest": {"In–F": 2, "In–O": 1}, "its_ligands": "It had 1 of its 2 ligands, and took 1 from other atoms.", "atoms_tried": 10, "largest_move_of_the_rest_Å": 2.97}]}, "the_modified_layer": {"about": "All in r²SCAN+rVV10, as means over each group. For the surface's own atoms, two numbers are the values before and after the modification. Bonds are judged by distance. A back bond joins two of the starting surface's atoms, other than H and terminal groups, and counts as broken once it's 25% longer or another atom has gone into it. ICOHP (more negative for a stronger covalent bond, and not a bond energy) and the bond order ICOBI come from our DFT code's own, still provisional projection, and compare only between bonds of the same elements. Bader's charges are left out where their basins are in doubt. Löwdin's depend on the projection, and show only trends.", "added_atoms": [{"atoms": "2 F, bonded to 1 In", "height_over_those_Å": 1.92, "Bader_charge_e": -0.76, "Löwdin_charge_e": -0.55, "F–In": {"length_Å": 2.014, "ICOHP_eV": -4.89, "ICOBI": 0.49}}, {"atoms": "2 F, bonded to 3 In", "height_over_those_Å": -0.15, "Bader_charge_e": -0.8, "Löwdin_charge_e": -0.47, "F–In": {"length_Å": 2.237, "range_Å": [2.11, 2.35], "ICOHP_eV": -2.55, "ICOBI": 0.23}}, {"atoms": "4 H, bonded to 1 O", "height_over_those_Å": 0.71, "Bader_charge_e": 0.63, "Löwdin_charge_e": 0.41, "H–O": {"length_Å": 0.976, "ICOHP_eV": -9.35, "ICOBI": 0.76}}], "lowest_and_highest_added_atom_over_the_starting_top_Å": [-1.65, 0.78], "mean_distance_to_the_nearest_like_added_atom_Å": {"F": 2.79, "H": 3.52}, "the_surface's_atoms": [{"atoms": "3 In, bonded to 1 F of the added atoms", "rise_Å": 0.02, "Bader_charge_e": [1.95, 2.01], "change_of_Löwdin_charge_e": 0.03, "back_bonds_an_atom": {"before": 5.7, "kept": 5.3, "broken": 0.3}, "kept_back_bonds": {"to": "F, O", "length_Å": [2.2, 2.204], "ICOHP_eV": [-3.48, -3.37], "ICOBI": [0.432, 0.409]}}, {"atoms": "1 In, bonded to 2 F of the added atoms", "rise_Å": 0.06, "Bader_charge_e": [1.91, 2.02], "change_of_Löwdin_charge_e": 0.07, "back_bonds_an_atom": {"before": 5.0, "kept": 4.0, "broken": 1.0}, "kept_back_bonds": {"to": "O", "length_Å": [2.179, 2.177], "ICOHP_eV": [-3.65, -3.53], "ICOBI": [0.458, 0.416]}}, {"atoms": "1 In, bonded to 3 F of the added atoms", "rise_Å": -0.08, "Bader_charge_e": [1.91, 2.07], "change_of_Löwdin_charge_e": 0.1, "back_bonds_an_atom": {"before": 5.0, "kept": 3.0, "broken": 2.0}, "kept_back_bonds": {"to": "O", "length_Å": [2.193, 2.167], "ICOHP_eV": [-3.42, -3.46], "ICOBI": [0.429, 0.401]}}, {"atoms": "4 O, bonded to 1 H of the added atoms", "rise_Å": 0.42, "Bader_charge_e": [-1.25, -1.26], "change_of_Löwdin_charge_e": 0.06, "back_bonds_an_atom": {"before": 3.0, "kept": 2.2, "broken": 0.8}, "kept_back_bonds": {"to": "In", "length_Å": [2.151, 2.182], "ICOHP_eV": [-4.17, -3.57], "ICOBI": [0.54, 0.422]}}], "broken_back_bonds_in_the_cell": 4}, "levels_eV": {"about": "The edges are the highest filled and lowest empty levels on the mesh, from the vacuum over the top face. The whole slab's are often states of its untreated back. They are a thin slab's, which may be surface states, and aren't the bulk's ionisation energy or electron affinity.", "edges": {"r²SCAN+rVV10": {"before": {"whole_slab": [-7.25, -5.48]}, "after": {"whole_slab": [-7.45, -5.57]}}, "HSE06": {"before": {"whole_slab": [-7.94, -5.2]}, "after": {"whole_slab": [-8.17, -5.32]}}}, "rise_of_the_vacuum_level_over_the_held_atoms'_potential": {"r²SCAN+rVV10": 0.21, "RPBE": 0.21, "rev-vdW-DF2": 0.18, "HSE06": 0.25}}, "other_structures": {"others_that_r²SCAN+rVV10_relaxed_to_within_0.01_to_0.2_eV_a_cell": 5, "some_with_other_sites_or_bonds (which needn't be the next lowest)": [{"r²SCAN+rVV10_energy_above_this_one_eV_a_cell": 0.01, "added_atoms": "4 H bonded to 1 O; 2 F bonded to 3 In; 1 F bonded to 1 In; 1 F bonded to 2 In. Broken bonds of the surface's own: 5. New ones: 2."}, {"r²SCAN+rVV10_energy_above_this_one_eV_a_cell": 0.89, "added_atoms": "3 H bonded to 1 O; 2 F bonded to 1 H and 1 In; 2 F bonded to 1 In; 1 H bonded to 2 F. Broken bonds of the surface's own: 0."}]}, "structure": {"about": "Relaxed in r²SCAN+rVV10, in Cartesian Å, and without its 55 deepest atoms.", "cell": [[14.324, 0.0, 0.0], [-7.162, 12.405, 0.0], [0.0, 0.0, 28.0]], "added": ["F 8.43 2.74 11.42", "F 7.05 6.46 11.32", "H 5.37 5.44 11.13", "H 6.93 8.27 11.10", "H 9.35 5.07 11.06", "H 7.06 2.02 10.88", "F 7.06 4.12 9.45", "F 5.68 7.20 8.99"], "others": ["O 4.69 5.03 10.56", "F -3.84 8.33 10.53", "O 7.00 9.04 10.52", "F 1.95 11.59 10.50", "F 1.29 4.77 10.50", "F 5.45 11.56 10.29", "F -5.50 11.50 10.29", "F -0.01 1.87 10.27", "O 6.48 1.67 10.16", "O 9.41 5.13 10.09", "O 3.48 1.84 10.02", "O 11.00 2.21 9.97", "O 3.67 8.36 9.93", "O -1.91 11.53 9.77", "O -1.90 5.04 9.73", "In 5.05 3.16 9.53", "In 9.07 2.94 9.52", "In 8.79 9.40 9.49", "In 10.82 0.18 9.41", "In 1.80 2.93 9.41", "In 7.51 6.18 9.38", "In 0.07 12.27 9.34", "In -3.42 6.48 9.30", "In 3.53 6.29 9.28", "In 5.33 9.43 9.13", "In 7.12 12.39 9.11", "In -3.72 12.36 9.09", "In -0.12 5.88 9.08", "In -1.67 3.04 9.03", "In 2.06 9.24 9.02", "In -1.86 9.64 8.98", "O -1.70 7.61 8.80", "O 1.56 7.05 8.79", "O 0.27 10.19 8.78", "O 8.97 0.92 8.62", "O 8.98 7.49 8.60", "O 3.27 4.21 8.56", "O -3.94 10.20 8.43", "O 3.61 10.73 8.43", "O 0.24 3.82 8.34", "O 7.15 10.43 8.29", "O 1.61 0.94 8.24", "O 12.64 0.93 8.21", "O 8.92 3.37 7.47", "O 5.52 3.03 7.45", "O 7.13 5.98 7.33", "O 10.83 5.98 7.17", "O 6.85 0.05 7.15", "O 3.77 6.45 7.11", "O 5.17 9.05 6.93", "O -3.27 12.38 6.93", "O -1.96 3.41 6.88", "O -0.26 6.23 6.82", "O 1.87 9.06 6.80", "O -1.63 9.53 6.77", "In 8.74 1.19 6.54", "In 3.80 4.23 6.51", "In 8.93 6.99 6.48", "In 1.78 6.95 6.47", "In -2.00 7.39 6.47", "In 0.24 10.48 6.46", "In 7.15 4.10 6.40", "In 3.57 10.33 6.29", "In -3.59 10.34 6.28", "In -0.02 4.15 6.25", "In 5.60 7.07 6.24", "In 5.39 1.30 6.22", "In 10.48 4.06 6.21", "In 6.86 10.19 6.15", "In 2.04 0.87 6.13", "In 12.52 1.36 6.11"]}, "run_times": ["r²SCAN+rVV10 relaxation of the starting surface in our DFT code, with other functionals' single points (126 atoms): 1,311 s on 16 vCPUs (AMD EPYC).", "r²SCAN+rVV10 relaxations of a gas in our DFT code, with other functionals' single points, 3 runs (2 to 4 atoms): 164 to 1,851 s each on 8 vCPUs (AMD EPYC, Intel Xeon).", "relaxations with the treatment undone, on the learned potential PET-MAD-S (1.6): 42 s on 16 vCPUs (Intel Xeon).", "HSE06 single points in our DFT code, from r²SCAN+rVV10's states, 2 runs (126 to 134 atoms): 50 to 110 s each on one H200.", "basin hopping on the learned potentials PET-MAD-XS and PET-MAD-S (1.6), 2 runs (134 atoms): 2,961 to 5,206 s each on 16 vCPUs (AMD EPYC).", "random changes to structures, with no calculation: 7 s on 4 vCPUs (AMD EPYC).", "relaxations with a learned potential, and not DFT (134 atoms): 28 s on one shared H100.", "r²SCAN+rVV10 relaxations of a coverage's candidates in our DFT code, with other functionals' single points (134 atoms): 5,683 s on 16 vCPUs (Intel Xeon).", "r²SCAN+rVV10 relaxations of the surfaces that products leave behind, in our DFT code, with other functionals' single points (131 atoms): 1,317 s on 16 vCPUs (AMD EPYC)."]}